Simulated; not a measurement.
{"formula": "Ho3Tl5", "space_group": "Cmcm", "property": "optical response and colour of a metal", "method": {"name": "r²SCAN", "program": "our DFT code", "known_error": "In our tests on 21 metals, its reflectance near 633 nm missed the measured one by 4 percentage points in the median, but by 19 to 28 in copper, TiN and AuAl₂, and in an earlier test by 38 in VN."}, "notes": ["The spectrum is that of independent particles, without local fields or spin–orbit coupling. The free electrons' damping isn't calculated, but taken as 0.1 eV. The transitions between bands are smeared by 0.1 eV, and their lifetimes, which would smooth peaks and dips, are left out.", "A reflectance is a flat surface's at normal incidence, and the colour is that of its mirror reflection in daylight. They and ε are means over polarisations. The film is free-standing and has that mean ε, and the sunlight is AM1.5G. The sphere is far smaller than the wavelength, and a value for a range is a mean over photon energy.", "The 4f electrons of Ho are held in the core, so every transition from or to them is missing.", "The lowest plasmon is taken as the first energy at which ε₁ rises through zero with an ε₂ under 2, or under 5 if that zero is sharp. The strongest peak of energy loss can lie far higher. Over 8 eV ε₁ often grazes zero, so the plasmon can be many eV wide, and another zero could have counted. Its energy hasn't been tested against measurement.", "The remaining notes are on the crystal's structure and ground state.", "Ho is calculated as trivalent, with its 4f electrons held in the core, so their moment and levels are left out. Its PAW file is pslibrary's, regenerated with an added f projector that was set by agreement with VASP.", "The ground state's values with spin–orbit coupling are our DFT code's without it, plus the changes that VASP finds in r²SCAN, since our DFT code can't add it with our PAW files that hold 4f electrons in the core."], "structure": {"cell": {"a": 9.955, "b": 8.057, "c": 10.424}, "sites": [["Ho", "4c", 0, 0.1147, 0.25], ["Ho", "8e", 0.2946, 0, 0], ["Tl", "4c", 0, 0.5032, 0.25], ["Tl", "8f", 0, 0.197, 0.5373], ["Tl", "8g", 0.2212, 0.7922, 0.25]], "relaxed_in": "r²SCAN", "starting_structure": "a calculated one from the Materials Project"}, "values": {"unscreened_plasma_energy_of_free_electrons_eV": 3.39, "least_unscreened_plasma_energy_over_polarisations_eV": 3.24, "polarisation_of_plasmon_and_onset": "none, as they are those of the mean ε", "lowest_plasmon_eV": 11.3, "interband_onset_eV": null, "reflectance_percent": {"450 nm": 57, "550 nm": 59, "633 nm": 62, "650 nm": 63}, "permittivity_at_633_nm": {"ε1": -6.9, "ε2": 22}, "interband_ε2": {"0.5 eV": 83, "0.75 eV": 52, "1 eV": 46, "1.25 eV": 37, "1.5 eV": 31, "2 eV": 21, "3 eV": 13, "5 eV": 7.2}, "plasmonic_quality_−ε1/ε2_at_633_nm": 0.31, "colour_CIELAB": {"L*": 82, "a*": 1, "b*": 2, "C*": 2}, "sunlight_absorbed_by_an_opaque_piece_percent": 36, "daylight_through_a_10_nm_film_percent": 21, "width_of_hyperbolic_range_eV": 0.0, "absorption_of_a_small_sphere_in_water_um2_per_um3": {"400 to 700 nm": 15, "700 to 1350 nm": 4.1}, "mean_interband_ε2_from_800_to_2500_nm": 46}, "ground_state": {"method": "r²SCAN", "program": "our DFT code", "energy_above_hull_meV_per_atom": 0, "magnetic_order_without_4f_moments": "none"}, "notes_on_the_results": {"notes": ["The free electrons' plasma energy is 3.39 eV (3.5 along a, 3.2 along b and 3.4 along c). With the transitions between bands, the lowest plasmon lies at 11.30 eV, where the mean ε₁ rises through zero and ε₂, with the free electrons' part, is 0.47.", "The mean ε₂ of the transitions between bands is already over 1 at 0.3 eV, the lowest energy that is looked at, so no onset is given. A clear window, in which it stays under 1 just above the plasmon, is looked for only where the plasmon lies under 5 eV.", "At 633 nm, depending on the polarisation, it reflects 62% along a, 65% along b and 59% along c, a contrast of 6 points.", "The absorption of a small sphere of it in water has no strong, clear peak between 0.5 and 5 eV, but rises to 72 μm² per μm³ by 5 eV. The sphere's plasmon needs ε₁ near −3.5 and a small ε₂.", "From 0.77 eV to 1.13 eV, ε₁ is negative for one polarisation and positive for another, and that is the widest of several such stretches. But to count as hyperbolic it has to be larger in size than ε₂ in both, and no such range is 0.05 eV wide. Within that stretch it comes nearest at 0.96 eV, where ε is −11 + 46i along a, −11 + 53i along b and 6.5 + 43i along c."]}, "run_times": {"this_property": ["Our DFT code, r²SCAN single point with independent-particle optics (16 atoms, 144 k-points, 145 empty bands): 73 min on 4 vCPUs (AMD EPYC)."]}}